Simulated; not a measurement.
{"material": "amorphous SiO₂/largely crystalline HfO₂ with an oxide layer of 75% Ti and 25% Tc", "family": "dipole layers between amorphous silica and largely crystalline hafnia", "design": {"dopant": "Tc", "codopant": "Ti", "share": 75}, "added_cations_1e14_per_cm2": {"Tc": 1.81, "Ti": 5.44}, "method": "Learned potentials made this structure. NEP89 quenched the two films, and PET-MAD relaxed them, and then, with every mass set to 25 u, melted the middle of the stack at 5000 K, held it at 3200 K for 4.5 ps, cooled it to 1400 K in 9 ps and then to 100 K, and relaxed it. r²SCAN at 500 eV (PAW, Γ point, dipole correction) then relaxed it for up to 12 steps, towards 0.12 eV/Å. Atoms tagged 0 stayed where the potentials put them, and those tagged 2 moved as one body. The undoped stacks' and crystalline oxides' values were calculated beforehand in the DFT code, with the same PAW files. A threshold shift is the vacuum step of a blank, which is the same stack with a layer of HfO₂, less this stack's. In trials with Tc alone, no chain of bonds joined the silica to the hafnia in 8 of 11 cells. The shift of such a cell is that of two separate faces with the oxide between them, and not of a bonded gate stack.", "check_against_measurements": "This method missed its check: for six elements, differences between mean shifts were 0.32 V off, where 0.25 was allowed and predicting no change gives 0.44. That supports a large change's direction, and not its size. The other quantities are unchecked. No measured shift was compared for Tc. Measured with Ti alone, in other stacks: about +0.25 V for 1 nm of its oxide (Maeng et al., Applied Physics Letters 96, 082905, 2010).", "limits": "There is no silicon channel, gate metal or fixed charge, and the layer was put at the interface by hand. The potentials have no explicit long-range electrostatics. PET-MAD's energies favour large dipoles more than r²SCAN's do, so it probably exaggerates differences between layers. The slab's free faces can set its gap. The melt's height is fixed by an assumed volume for each oxide, which the added thickness mostly repeats.", "note": "This is one small glass. Its step scatters from glass to glass by 0.6 to 1.2 V, depending on the layer, so only the mean of many is a prediction. A state's shares are as the DFT code divides it among the atoms, and another division would give other shares.", "zero_of_the_shifts": "The blank only adds HfO₂ to HfO₂, which should shift nothing, yet its vacuum step lies 0.26 ± 0.05 V from that of the stack with no layer, for an unknown cause. So the zero of these shifts is unsure by about that much, and those from the blank were mostly more negative than the measured ones.", "threshold_shift_of_all_cells_V": {"mean": -0.349, "standard_error": 0.079, "cells": 114, "mean_from_the_stack_with_no_layer": -0.101}, "r2SCAN": {"vacuum_step_hafnia_less_silica_eV": -0.631, "slab_gap_eV": 1.368, "highest_filled_state_shares": {"Si": 0.0, "O": 0.95, "Hf": 0.05, "Tc": 0.0, "Ti": 0.0}, "lowest_empty_state_shares": {"Si": 0.01, "O": 0.5, "Hf": 0.0, "Tc": 0.47, "Ti": 0.03}, "threshold_shift_V": -0.33, "largest_force_left_eV_per_angstrom": 0.738, "dopants": {"Tc": {"effective_coordination_number": 3.89, "oxygen_bond_angstrom": 1.715, "share_of_its_oxygens_on_Si": 0.12, "share_of_its_oxygens_on_Hf": 0.12}, "Ti": {"effective_coordination_number": 4.14, "oxygen_bond_angstrom": 1.857, "share_of_its_oxygens_on_Si": 0.33, "share_of_its_oxygens_on_Hf": 0.48}}, "Si_O_Si_bridges": 43, "oxygens_on_one_Si": 10, "O_O_bonds": 0}, "structure_from_the_learned_potentials": {"cell_angstrom": [10.5, 10.5, 30.0], "elements": "Si O Si O O Si Si O Si O O O O Si O Si O O O O Si O Si O O Si Si Si O O O O Si O O Si O O O Si O O O Si O Si O O O O O O O Si Si O O O O O O O Si Si Si O Si O O Si O O Hf Hf Hf Hf Hf O O O Hf Hf O Hf Hf O O O O O O Hf O O O O O O Hf Hf O Hf O O O O O O Hf O O O Hf O Hf O Hf Hf O O O O O Hf O Hf O O O O O Hf Hf O Hf Hf O O O O O O O O O Tc Ti O O O O O O O O Ti Ti O O Tc O O O O Ti O O Ti O Ti O", "tags": "111100101001000000000101111000010101001010100010101100110001111111110011222122222111221121121212111112121112121222121121221212121221122121112122111111111111111111111111111", "positions_angstrom": [[7.947, 5.251, 8.705], [5.047, 3.424, 12.944], [0.575, 0.691, 11.853], [3.06, 5.62, 15.483], [0.617, 8.298, 5.825], [5.634, 7.336, 8.505], [5.415, 5.035, 12.929], [6.863, 6.361, 8.955], [2.032, 6.824, 15.786], [8.092, 10.269, 7.901], [0.619, 5.64, 5.96], [4.965, 8.022, 9.777], [3.835, 1.949, 5.335], [0.667, 4.243, 6.791], [4.625, 6.351, 7.679], [8.202, 0.136, 6.307], [4.425, 3.103, 7.576], [7.179, 9.641, 5.495], [0.771, 4.534, 8.389], [8.822, 2.155, 8.535], [4.677, 1.736, 8.414], [8.293, 4.496, 10.083], [8.435, 2.931, 7.168], [2.713, 9.524, 9.807], [6.782, 5.194, 12.112], [2.756, 5.519, 11.37], [2.508, 2.463, 10.284], [1.352, 7.004, 6.421], [7.817, 1.752, 6.184], [5.42, 7.312, 5.333], [9.778, 3.491, 6.468], [2.758, 7.004, 10.669], [3.579, 0.453, 5.978], [7.772, 2.792, 12.03], [2.006, 3.444, 6.358], [3.636, 8.415, 10.621], [9.753, 10.49, 5.826], [1.272, 7.04, 8.054], [0.544, 6.305, 16.073], [5.799, 8.831, 5.899], [4.241, 8.994, 12.027], [2.869, 7.014, 5.872], [0.348, 10.406, 10.455], [7.788, 0.97, 8.95], [6.238, 1.427, 8.738], [0.658, 9.84, 6.323], [9.247, 6.061, 8.168], [2.009, 0.063, 5.768], [0.097, 6.27, 10.378], [0.725, 9.852, 7.932], [7.958, 0.577, 10.486], [8.356, 6.488, 15.09], [3.978, 0.544, 7.556], [3.627, 3.347, 6.18], [0.031, 6.035, 11.983], [1.755, 1.566, 9.094], [5.976, 8.555, 7.492], [4.214, 4.76, 5.581], [7.401, 4.099, 7.691], [1.497, 5.479, 12.401], [10.246, 7.466, 12.692], [4.039, 1.989, 9.926], [8.078, 4.327, 11.662], [0.243, 6.024, 8.81], [8.024, 1.184, 11.985], [4.154, 5.613, 12.163], [1.45, 10.433, 9.262], [9.398, 4.946, 12.37], [4.566, 9.791, 5.417], [4.319, 6.324, 6.077], [1.202, 10.135, 12.92], [2.632, 4.11, 10.494], [6.875, 4.315, 23.135], [9.463, 2.562, 24.234], [4.212, 9.564, 24.226], [2.75, 7.758, 19.049], [9.465, 9.561, 24.231], [8.316, 0.815, 24.659], [5.466, 6.063, 22.65], [2.745, 6.064, 22.846], [1.629, 4.315, 23.137], [5.308, 6.049, 20.496], [4.196, 4.423, 20.748], [0.284, 2.684, 20.428], [9.462, 6.06, 24.233], [5.506, 4.317, 24.61], [6.638, 7.905, 21.023], [1.423, 4.267, 21.055], [0.256, 7.817, 24.6], [1.53, 7.837, 21.011], [8.73, 4.676, 17.457], [1.629, 7.815, 23.13], [2.886, 7.6, 16.945], [8.315, 4.315, 24.661], [3.971, 2.603, 18.757], [0.256, 4.31, 24.607], [1.359, 6.366, 18.864], [6.6, 0.771, 20.855], [5.213, 9.531, 20.478], [2.735, 0.818, 18.811], [9.781, 1.928, 15.064], [6.878, 7.81, 23.131], [9.87, 9.559, 14.989], [2.742, 2.567, 22.85], [4.113, 9.418, 18.552], [3.982, 0.76, 20.472], [3.889, 0.857, 17.018], [0.218, 2.557, 22.651], [5.083, 2.727, 20.567], [7.996, 6.061, 22.84], [4.124, 7.82, 20.639], [5.463, 2.573, 22.65], [6.879, 0.815, 23.132], [2.742, 9.565, 22.838], [0.241, 9.431, 20.541], [5.505, 0.816, 24.598], [4.552, 5.982, 16.763], [7.957, 7.927, 19.379], [8.316, 7.807, 24.659], [9.551, 7.567, 20.509], [7.991, 2.566, 22.845], [3.066, 7.818, 24.657], [9.569, 4.584, 20.231], [4.213, 2.566, 24.236], [8.97, 9.89, 19.721], [1.626, 0.814, 23.132], [1.034, 0.795, 21.021], [3.065, 0.813, 24.657], [1.56, 9.55, 19.006], [0.214, 9.566, 22.646], [5.506, 7.815, 24.603], [7.646, 0.788, 19.077], [7.929, 4.206, 19.238], [3.065, 4.318, 24.667], [4.214, 6.065, 24.236], [0.441, 6.019, 20.529], [5.465, 9.56, 22.643], [8.895, 7.56, 17.651], [8.925, 2.259, 19.618], [6.697, 4.214, 20.991], [0.221, 6.06, 22.653], [9.009, 0.547, 17.306], [0.256, 0.81, 24.605], [7.988, 9.562, 22.849], [5.623, 5.646, 14.406], [4.236, 2.278, 14.069], [0.527, 8.698, 13.76], [1.183, 0.618, 16.512], [5.375, 2.122, 15.322], [6.566, 9.394, 18.858], [6.364, 0.828, 17.333], [6.873, 0.416, 12.838], [1.312, 2.179, 18.855], [6.989, 6.07, 19.213], [4.263, 6.264, 18.695], [5.145, 9.977, 16.994], [9.319, 6.169, 16.636], [1.684, 1.903, 11.617], [5.202, 9.75, 15.126], [10.087, 0.558, 15.974], [6.467, 2.693, 18.908], [4.026, 0.794, 13.263], [1.887, 7.916, 14.556], [5.875, 7.484, 16.39], [6.725, 7.1, 14.82], [5.331, 4.166, 16.907], [6.594, 8.214, 13.407], [5.182, 2.452, 17.433], [9.599, 1.052, 12.433], [5.518, 9.666, 13.287], [2.773, 2.822, 14.647]]}, "structure_after_r2SCAN": {"cell_angstrom": [10.5, 10.5, 30.0], "elements": "Si O Si O O Si Si O Si O O O O Si O Si O O O O Si O Si O O Si Si Si O O O O Si O O Si O O O Si O O O Si O Si O O O O O O O Si Si O O O O O O O Si Si Si O Si O O Si O O Hf Hf Hf Hf Hf O O O Hf Hf O Hf Hf O O O O O O Hf O O O O O O Hf Hf O Hf O O O O O O Hf O O O Hf O Hf O Hf Hf O O O O O Hf O Hf O O O O O Hf Hf O Hf Hf O O O O O O O O O Tc Ti O O O O O O O O Ti Ti O O Tc O O O O Ti O O Ti O Ti O", "tags": "111100101001000000000101111000010101001010100010101100110001111111110011222122222111221121121212111112121112121222121121221212121221122121112122111111111111111111111111111", "positions_angstrom": [[7.928, 5.228, 8.745], [5.068, 3.35, 13.308], [0.623, 0.524, 11.918], [3.105, 5.213, 15.445], [0.617, 8.298, 5.825], [5.634, 7.336, 8.505], [5.411, 4.95, 13.119], [6.863, 6.361, 8.955], [2.108, 6.436, 15.782], [8.092, 10.269, 7.901], [0.619, 5.64, 5.96], [4.972, 8.0, 9.781], [3.835, 1.949, 5.335], [0.667, 4.243, 6.791], [4.625, 6.351, 7.679], [8.202, 0.136, 6.307], [4.425, 3.103, 7.576], [7.179, 9.641, 5.495], [0.771, 4.534, 8.389], [8.822, 2.155, 8.535], [4.677, 1.736, 8.414], [8.181, 4.459, 10.135], [8.435, 2.931, 7.168], [2.695, 9.39, 9.797], [6.778, 5.029, 12.29], [2.794, 5.38, 11.421], [2.516, 2.341, 10.34], [1.352, 7.004, 6.421], [7.817, 1.752, 6.184], [5.42, 7.312, 5.333], [9.778, 3.491, 6.468], [2.819, 6.834, 10.663], [3.579, 0.453, 5.978], [7.823, 2.668, 12.055], [2.006, 3.444, 6.358], [3.618, 8.287, 10.614], [9.753, 10.49, 5.826], [1.272, 7.04, 8.054], [0.585, 5.971, 16.005], [5.799, 8.831, 5.899], [4.185, 8.819, 12.036], [2.869, 7.014, 5.872], [0.378, 10.264, 10.508], [7.788, 0.97, 8.95], [6.238, 1.427, 8.738], [0.658, 9.84, 6.323], [9.243, 6.033, 8.231], [2.009, 0.063, 5.768], [0.133, 6.214, 10.406], [0.725, 9.852, 7.932], [8.003, 0.53, 10.463], [8.24, 6.384, 15.127], [3.978, 0.544, 7.556], [3.627, 3.347, 6.18], [0.052, 5.915, 11.997], [1.745, 1.475, 9.153], [5.976, 8.555, 7.492], [4.214, 4.76, 5.581], [7.401, 4.099, 7.691], [1.514, 5.366, 12.424], [10.283, 7.331, 12.743], [4.046, 1.92, 9.932], [8.057, 4.222, 11.717], [0.254, 6.016, 8.828], [8.082, 1.059, 11.99], [4.167, 5.44, 12.261], [1.448, 10.342, 9.293], [9.417, 4.826, 12.361], [4.566, 9.791, 5.417], [4.319, 6.324, 6.077], [1.263, 9.961, 12.978], [2.627, 3.981, 10.549], [7.176, 3.744, 23.151], [9.763, 1.991, 24.25], [4.513, 8.993, 24.243], [3.019, 7.195, 19.1], [9.765, 8.991, 24.247], [8.616, 0.244, 24.675], [5.767, 5.492, 22.667], [3.045, 5.493, 22.862], [1.929, 3.744, 23.154], [5.59, 5.498, 20.495], [4.512, 3.859, 20.745], [0.52, 2.143, 20.442], [9.762, 5.49, 24.249], [5.807, 3.747, 24.626], [6.925, 7.3, 21.075], [1.681, 3.698, 21.073], [0.556, 7.246, 24.616], [1.832, 7.274, 21.015], [8.805, 4.241, 17.326], [1.929, 7.244, 23.146], [3.012, 7.131, 16.962], [8.615, 3.744, 24.678], [4.209, 2.006, 18.821], [0.556, 3.739, 24.624], [1.678, 5.77, 18.885], [6.885, 0.274, 20.884], [5.494, 8.978, 20.542], [2.926, 0.265, 18.963], [10.446, 1.635, 15.092], [7.178, 7.239, 23.148], [9.944, 9.291, 15.019], [3.042, 1.996, 22.866], [4.391, 8.883, 18.611], [4.274, 0.197, 20.548], [3.978, 0.29, 17.028], [0.518, 1.986, 22.668], [5.408, 2.158, 20.587], [8.297, 5.49, 22.856], [4.417, 7.251, 20.67], [5.764, 2.002, 22.666], [7.18, 0.244, 23.148], [3.042, 8.994, 22.854], [0.523, 8.871, 20.558], [5.805, 0.245, 24.615], [4.668, 5.549, 16.682], [8.235, 7.381, 19.458], [8.616, 7.237, 24.675], [9.856, 7.039, 20.54], [8.292, 1.996, 22.861], [3.366, 7.248, 24.673], [9.891, 4.059, 20.058], [4.513, 1.995, 24.252], [9.322, 9.385, 19.631], [1.927, 0.244, 23.148], [1.406, 0.239, 20.982], [3.366, 0.242, 24.674], [1.833, 8.97, 19.03], [0.515, 8.995, 22.662], [5.807, 7.244, 24.619], [7.885, 0.227, 19.093], [8.187, 3.66, 19.184], [3.365, 3.747, 24.683], [4.514, 5.494, 24.252], [0.737, 5.451, 20.538], [5.765, 8.99, 22.659], [9.079, 7.079, 17.671], [9.137, 1.725, 19.691], [7.018, 3.628, 20.969], [0.522, 5.489, 22.669], [9.079, 0.442, 17.205], [0.556, 0.239, 24.622], [8.289, 8.991, 22.866], [5.611, 5.67, 14.555], [4.384, 1.952, 14.224], [0.663, 8.473, 13.81], [1.326, -0.056, 16.735], [5.6, 1.493, 15.332], [6.894, 8.85, 19.051], [6.439, 0.144, 17.382], [6.957, 0.244, 12.818], [1.53, 1.652, 18.857], [7.267, 5.528, 19.236], [4.54, 5.751, 18.651], [5.188, 9.396, 16.96], [9.337, 5.772, 16.534], [1.73, 1.741, 11.676], [5.353, 9.283, 14.939], [10.324, 0.241, 16.027], [6.713, 2.16, 18.803], [4.141, 0.66, 13.138], [1.99, 7.627, 14.615], [5.813, 7.342, 16.551], [6.689, 7.21, 14.899], [5.295, 3.622, 16.801], [6.654, 7.938, 13.18], [5.322, 1.907, 17.436], [9.643, 0.904, 12.47], [5.619, 9.41, 13.15], [2.961, 2.292, 15.027]]}, "run_times": ["melt and quench of 2 cells with the learned potential PET-MAD, 64 runs (171 atoms): 2,274 to 5,690 s each on 4 vCPUs (AMD EPYC, Intel Xeon).", "r²SCAN relaxation, 128 runs (171 atoms): 137 to 883 s each on 16 vCPUs (AMD EPYC, Intel Xeon).", "HSE06 single point, 3 runs (171 atoms): 1,009 to 1,162 s each on 16 vCPUs (AMD EPYC)."]}